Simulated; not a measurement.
{"formula": "Ba4Sn3O10", "space_group": "I4/mmm", "property": "thermal expansion", "method": {"name": "the quasi-harmonic approximation to first order (Grüneisen's relation), by finite displacements in r²SCAN", "program": "The DFT code for the forces and stresses, with our own scripts for the phonons and their sums", "known_error": "In our test of r²SCAN on 31 insulators without moments, mostly simple and all bonded in three dimensions, the mean coefficient near 300 K was typically 9% from the measured one, and nine in ten were within 20%, while the seven whose axes were compared, all uniaxial, were typically 1 × 10⁻⁶/K off along an axis and 4 at worst, which a crystal that expands more may exceed."}, "notes": ["The phonons are frozen waves at 3 special wavevectors, in supercells of up to 34 atoms, with the crystal pulled and pushed by up to 0.8%.", "The modes and the stiffness are kept as at 0 K, so above 300 K a real crystal's coefficient usually rises further than these do.", "The full quasi-harmonic approximation, which lets the crystal soften as it swells, tends to overshoot in insulators. Here the full approximation takes each frequency as a straight line in the strain. In our test on seven cubic crystals, a fifth to a third of its rise over the first-order value came from that simplification.", "The listed modes are at the volume of 0 K, and their Grüneisen parameters are for pressure from all sides. A single mode's is less sure than a group's, above all at a low frequency.", "Left out are defects, melting and other changes of phase, and any anharmonicity beyond the modes' shift with strain.", "A mean coefficient is over the directions, and at one temperature unless a range is named. The bulk moduli are Reuss's bound. Those at 0 and 300 K are the static lattice's at those temperatures' volumes, so they have only the softening that comes from swelling. The modes are grouped by frequency, and their Grüneisen parameters are weighted by heat capacity. Those, the thermal pressures and any compliances are at the volume of 0 K with zero-point motion, and the mean coefficient is the thermal pressure over three times the modulus there.", "Wavevectors q are in the reciprocal axes of the conventional cell.", "The values leave out spin–orbit coupling.", "The remaining notes are on the crystal's structure and ground state.", "The gap of an oxide of Zn, Cd, In or tetravalent Sn in r²SCAN is often half the real one."], "values": {"mean_linear_expansion_at_300_K_1e-6_per_K": 9.4, "expansion_by_axis_at_300_K_1e-6_per_K": {"a": 8.7, "b": 8.7, "c": 10.8}, "thermal_pressure_by_axis_at_300_K_MPa_per_K": {"a": 3.6, "b": 3.6, "c": 3.8}, "compliances_at_0_K_per_TPa": {"S11 + S12": 3.84, "S13": -1.31, "S33": 5.28}, "mean_linear_expansion_by_temperature_1e-6_per_K": {"100 K": 5.3, "200 K": 8.1, "300 K": 9.4, "400 K": 10.1, "500 K": 10.4, "700 K": 10.8, "1000 K": 11.0, "1300 K": 11.1}, "mean_linear_expansion_from_300_to_1000_K_1e-6_per_K": 10.6, "fully_quasi_harmonic_expansion_at_300_K_1e-6_per_K": 9.9, "mean_gruneisen_parameter_at_300_K": 1.59, "mean_frequency_by_third_of_the_modes_cm-1": {"lowest": 105, "middle": 233, "highest": 492}, "gruneisen_parameter_by_third_of_the_modes": {"lowest": 2.0, "middle": 1.3, "highest": 1.4}, "part_of_mean_expansion_by_third_of_the_modes_1e-6_per_K": {"lowest": 4.5, "middle": 2.7, "highest": 2.1}, "thermal_pressure_at_300_K_MPa_per_K": 3.7, "zero_point_swelling_percent_of_volume": 0.66, "volume_at_300_K_Å3_per_atom": 15.24, "density_at_300_K_g_per_cm3": 6.83, "static_bulk_modulus_GPa": 134, "bulk_modulus_at_0_K_GPa": 130, "bulk_modulus_at_300_K_GPa": 126, "heat_capacity_at_constant_pressure_at_300_K_J_per_K_mol_atoms": 21.2, "specific_heat_at_300_K_J_per_g_K": 0.339, "calculated_wavevectors": [{"at": "q = (0, 0, 1)", "percent_of_zone": 25.0, "modes_as_cm-1_and_gruneisen_parameter": [[28, -0.7], [28, -0.7], [42, 1.0], [42, 1.0], [57, 3.8], [69, 1.7], [81, 1.8], [81, 1.8], [89, 2.3], [89, 2.3], [126, 2.6], [126, 2.6], [127, 2.2], [127, 2.2], [130, 1.7], [130, 1.7], [138, 2.7], [140, 1.6], [151, 1.3], [188, 1.78], [204, 1.68], [221, 0.99], [221, 0.99], [228, 1.04], [228, 1.04], [238, 0.97], [238, 0.97], [241, 0.82], [248, 1.09], [248, 1.09], [248, 1.13], [248, 1.13], [256, 1.18], [256, 1.18], [257, 0.86], [258, 1.17], [258, 1.17], [265, 0.88], [395, 1.07], [406, 0.88], [411, 0.84], [545, 1.19], [592, 1.47], [597, 2.35], [597, 2.35], [604, 2.23], [604, 2.23], [604, 2.23], [604, 2.23], [681, 1.47], [694, 1.46]]}, {"at": "q = (1/2, 0, 1/2)", "percent_of_zone": 50.0, "modes_as_cm-1_and_gruneisen_parameter": [[83, 2.4], [83, 2.4], [91, 2.4], [92, 2.3], [93, 2.5], [93, 2.5], [99, 2.2], [102, 2.1], [107, 2.2], [111, 1.7], [116, 1.2], [124, 1.9], [128, 1.0], [138, 0.8], [141, 1.7], [152, 1.8], [153, 0.7], [161, 1.7], [180, 2.04], [201, 1.54], [208, 1.83], [218, 2.08], [225, 1.96], [233, 1.73], [248, 1.21], [249, 1.18], [259, 1.22], [260, 1.02], [261, 1.1], [267, 1.18], [268, 0.83], [270, 1.13], [274, 1.12], [289, 0.67], [295, 0.84], [311, 0.51], [314, 0.73], [379, 0.87], [380, 0.82], [403, 0.86], [413, 0.83], [463, 2.46], [481, 1.85], [515, 1.99], [570, 1.96], [600, 2.33], [606, 2.23], [606, 2.23], [672, 1.7], [694, 1.61], [712, 1.58]]}, {"at": "q = (1/2, 1/2, 0)", "percent_of_zone": 25.0, "modes_as_cm-1_and_gruneisen_parameter": [[85, 2.8], [91, 3.4], [93, 2.6], [96, 2.4], [100, 1.3], [100, 1.9], [101, 3.0], [104, 2.5], [106, 2.4], [106, 2.9], [109, 2.4], [113, 2.1], [116, 2.1], [120, 2.1], [124, 2.1], [124, 1.8], [129, 1.9], [137, 1.6], [160, 1.4], [173, 0.81], [183, 1.68], [198, 1.56], [207, 1.09], [213, 1.87], [218, 1.82], [249, 1.0], [271, 1.27], [272, 1.27], [278, 1.15], [279, 1.15], [309, 0.65], [314, 0.62], [315, 0.59], [319, 0.54], [334, 0.76], [335, 0.72], [343, 0.79], [343, 0.78], [352, 0.86], [373, 0.89], [389, 0.92], [451, 2.42], [452, 3.51], [469, 1.89], [478, 2.99], [478, 2.99], [515, 2.1], [576, 1.96], [715, 1.66], [725, 1.61], [735, 1.6]]}]}, "structure": {"cell": {"a": 4.143, "c": 29.83}, "sites": [["Ba", "4e", 0, 0, 0.2969], ["Ba", "4e", 0, 0, 0.4313], ["Sn", "2a", 0, 0, 0], ["Sn", "4e", 0, 0, 0.1387], ["O", "4c", 0, 0.5, 0], ["O", "4e", 0, 0, 0.0692], ["O", "4e", 0, 0, 0.2078], ["O", "8g", 0, 0.5, 0.1379]], "relaxed_in": "r²SCAN", "starting_structure": "a calculated one from the Alexandria database"}, "ground_state": {"method": "r²SCAN", "program": "dft", "energy_above_hull_meV_per_atom": 0, "magnetic_order": "none"}, "notes_on_the_results": {"notes": ["As a check, a set that samples the zone more coarsely (one special wavevector, in a supercell of 34 atoms) gives a mean coefficient of 9.3 × 10⁻⁶/K and a mean Grüneisen parameter of 1.58, both at 300 K. Along an axis the two sets' coefficients differ by up to 1.6 × 10⁻⁶/K. Both sets were chosen by the learned potentials PET-OMAD and PET-MAD, which give 12.8 and 10.0 × 10⁻⁶/K for the mean coefficient at 300 K, on structures that the potentials relaxed and DFT didn't.", "In the coarser set of wavevectors, the Grüneisen parameters of the groups of modes differ by up to 0.11, and their mean frequencies by up to 7%.", "Modes with a negative Grüneisen parameter cancel under 1% of what the rest adds to the mean coefficient. In the coarser set that share is 0%.", "In DFT the crystal has no imaginary mode at the wavevectors that were calculated for these numbers, near the volume that zero-point motion gives it. It is stable throughout the zone in the learned potentials PET-OMAD, PET-MAD and PET-OMat, on structures that the potentials relaxed and DFT didn't.", "A separate calculation of its harmonic spectrum, by frozen waves, found no imaginary mode at its own wavevectors."]}, "run_times": {"this_property": ["The learned potential PET-OMAD, relaxation, and quasi-harmonic phonons in supercells (17-atom unit cell): 2.2 min on 4 vCPUs (Intel Xeon).", "The learned potential PET-MAD, relaxation, and quasi-harmonic phonons in supercells (17-atom unit cell): 3.7 min on 4 vCPUs (Intel Xeon).", "The learned potential PET-OMat, relaxation, and quasi-harmonic phonons in supercells (17-atom unit cell): 2.0 min on 4 vCPUs (Intel Xeon).", "r²SCAN single point, 22 runs (17 atoms, 128 k-points): 11 to 18 s each on 4 vCPUs (AMD EPYC), summing to 5.2 min.", "r²SCAN single point, 140 runs (34 atoms): from 15 s to 31 s (both of those: 48 k-points) on 16 vCPUs (AMD EPYC), summing to 53 min.", "Together these used 15 vCPU-hours."]}}